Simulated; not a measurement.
{"formula": "MgAl2SiN4", "space_group": "I-42m", "property": "point defect", "of": {"defect": "Gd on Mg's site"}, "method": {"name": "HSE06 supercell at one k-point, with the atoms held where r²SCAN left them after a search in PBEsol, and corrected for its size, with the 4f electrons of Gd held in the core, as many as Gd³⁺ has", "program": "VASP 6.6.1, with our DFT code for the band gap and the permittivities, and pydefect 0.10.1 for the correction", "known_error": "This sort of defect wasn't checked systematically, but donors' levels deeper than 0.1 eV were 0.3 eV from measured ones on average, and anion vacancies' 0.5 eV; any level at which the 4f shell of Gd gains or loses an electron is missing, and so is any charge that needs one."}, "notes": ["Charges from +1 to −1 were calculated, in a supercell of 80 atoms whose images lie 9.5 Å apart. There, at one mean-value k-point, away from Γ, VASP relaxed ten defect structures with PBEsol, and then, with r²SCAN, the best at each charge that the defect held. A relaxation stops, often at its first step in the second functional, once it is predicted to gain under 4 meV more in the first or 8 meV in the second, and that gain is counted. One that runs out of steps may have up to 50 meV left. The size correction (after Kumagai and Oba) uses a static permittivity of 7.8 to 8.6 by axis.", "Only the nearest neighbours are listed, so longer bonds may be left out.", "The remaining notes are on the crystal's structure and ground state.", "The gap in r²SCAN is typically 20 to 30% too narrow, by our tests."], "caution": "Some of these results are doubtful; see the notes after them.", "values": {"host_band_gap_eV": 4.48, "stable_charges": [1, 0], "transition_levels": [{"charges": "+1/0", "above_valence_band_eV": 4.4, "below_conduction_band_eV": 0.08, "kind": "shallow donor"}]}, "structure": {"cell": {"a": 4.466, "c": 8.417}, "sites": [["Mg", "2a", 0, 0, 0], ["Al", "4d", 0, 0.5, 0.25], ["Si", "2b", 0, 0, 0.5], ["N", "8i", 0.2211, 0.2211, 0.3737]], "relaxed_in": "r²SCAN", "starting_structure": "a calculated one from the Alexandria database"}, "ground_state": {"method": "r²SCAN", "program": "our DFT code", "energy_above_hull_meV_per_atom": 43, "magnetic_order": "none"}, "notes_on_the_results": {"notes": ["VASP then ran HSE06 on two of the defect's structures and on the perfect cell, with the atoms held. Those are the states that were stable in r²SCAN or might become so, and the hybrid hasn't tested any other charge. The valence-band top is the perfect cell's highest level, moved by r²SCAN's step from its k-point to the true top, and the gap of 4.5 eV is HSE06's by our DFT code.", "As the Fermi level rises through the gap, the defect's charge goes from +1 to 0. (+1/0) is shallow: no deeper state of its electron was found, and a hydrogen-like model with a calculated band mass of 0.4 free-electron masses binds it by roughly 0.083 eV. No negative state was found to be stable in the gap.", "Counting from the valence-band top, the study from r²SCAN's energies, in the same gap, has (+1/0) shallow, about 0.083 eV from the conduction-band bottom by a hydrogen-like model.", "At a charge of +1, it has 4 N at 2.21 Å, where Mg had 4 N at 2.06 Å.", "The 4f electrons of Gd are held in the core, so any band edge, level or trapping that they would bring is left out. At a charge of −1 the extra electrons spread widely from each of the search's usual starting structures that settled in PBEsol, whose conduction band lies too low. So three distorted starting structures were relaxed again at a k-point where that band lies 0.84 eV higher. The lowest structure that kept those electrons localised wasn't the best at that charge back at the usual k-point. A DX centre isn't ruled out.", "A shallow level's depth isn't the hybrid's own, since the model takes its mass and permittivity from the study in r²SCAN. HSE06 often makes so wide a gap too narrow, by a few tenths of an eV or, in the widest, by over 2 eV, so levels may lie further from one edge or both than is given, and one just inside the true gap may be missed."]}, "run_times": {"this_property": ["Our DFT code, r²SCAN single point (8 atoms, 5×5×5 k-mesh): 6 s on 4 vCPUs (AMD EPYC).", "Our DFT code, HSE06 single point with band energies (8 atoms, 75 k-points, bands at 4 k-points): 20 s on 16 vCPUs (AMD EPYC).", "Our DFT code, r²SCAN single point with band energies (8 atoms, 245 k-points, bands at 4 k-points): 7 s on 4 vCPUs (AMD EPYC).", "Our DFT code, r²SCAN DFPT Γ-point phonons, permittivity and Born charges with their ground state (8 atoms, 5×5×5 k-mesh, further k-points of its own for the field's response): 16 s on 4 vCPUs (Intel Xeon 6975P-C).", "pydefect, finite-size charge corrections, 13 runs: 2 to 3 s each on 4 vCPUs (AMD EPYC), summing to 31 s.", "Its runs, timed or not, include those on the perfect crystal, and the semilocal search for the defect's structures."]}}